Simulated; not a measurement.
{"formula": "TiCoRuGe", "space_group": "F-43m", "property": "altermagnetism and spin splitting", "method": {"name": "r²SCAN", "program": "dft", "known_error": "Its classing of a given order agreed with a second analysis for all 137 antiferromagnets in our tests, so it is as sure as the calculated order and structure."}, "notes": ["The remaining notes are on the crystal's structure and ground state.", "r²SCAN puts the magnetic metals Cr, Fe and Co too low in energy beside many of their compounds, so one that has been made can seem unstable, most of all where that element is among its competing phases.", "r²SCAN can give a metal moments that are too large, or that the real one lacks, and can choose the wrong order."], "values": {"is_altermagnet": false, "largest_spin_moment_within_a_sphere_μB": 1.33}, "structure": {"cell": {"a": 5.949}, "sites": [["Ti", "4a", 0, 0, 0], ["Co", "4c", 0.25, 0.25, 0.25], ["Ru", "4d", 0.75, 0.75, 0.75], ["Ge", "4b", 0.5, 0.5, 0.5]], "relaxed_in": "r²SCAN", "starting_structure": "a calculated one from the Open Quantum Materials Database"}, "ground_state": {"method": "r²SCAN", "program": "dft", "energy_above_hull_meV_per_atom": 86, "magnetic_order": "antiferromagnetic"}, "notes_on_the_results": {"notes": ["In the calculated order, spins are opposed in 2/3 of the Co–Co pairs at 4.21 Å and in none at 5.95 Å. The real crystal's pattern can be another.", "It isn't an altermagnet, since a translation takes one spin's atoms to the other's, which makes the two spins' bands the same at every k-point. None of the orders that were searched is one."]}}